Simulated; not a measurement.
{"formula": "W3MoTe2Se6", "space_group": "P-6m2", "property": "lattice thermal conductivity", "of": {"temperature_K": 600}, "method": {"name": "the phonons' Boltzmann equation with three-phonon, four-phonon and isotope scattering, and wave-like tunnelling between branches, on forces from r²SCAN+rVV10", "program": "The DFT code, phono3py 4.13 and FourPhonon 1.3, with our own scripts for the force constants", "known_error": "In our test of r²SCAN+rVV10 near 300 K on 14 crystals of layers or chains, and none of molecules, it was typically a factor of 1.4 from the measured value, and mostly too high."}, "notes": ["The conductivity is a mean over directions, for the perfect lattice as it is at 0 K, whether or not that survives to this temperature.", "The force constants were fitted to the forces in 90 randomly displaced supercells, with Born charges found by perturbation theory with r²SCAN.", "Across weak bonds the value is the least sure: in three layered crystals, other random supercells moved it by 11 to 24%, and the ratio of the best direction to the worst by up to 37%.", "The strongest bonds set the cubic forces' share, which says little of a loosely held atom.", "The carriers' medians are weighted by the heat that each mode carries, and that of the free path needn't be the product of the other two. These medians follow whichever modes still carry the heat, so more scattering can raise them.", "The carriers' speed along a direction is only its part that way, and the figures that name no direction are of the mean.", "Branches are counted from the lowest at each wavevector.", "The phonons' mesh has 675 wavevectors, and a listed mode's share of the heat is that of all its equivalent wavevectors together. The modes nearest Γ also stand for the longer waves that the mesh misses, so their shares, and those of the lowest frequencies, depend on the mesh.", "The grains' walls are taken to scatter every phonon. The values by axis within one grain include tunnelling.", "The crystal is taken as perfectly ordered, and any mixing of its elements on one kind of site, as in a solid solution, would usually lower the conductivity, and greatly if their masses differ widely.", "An element's sites are numbered in the order in which the structure lists them.", "Wavevectors q are in the reciprocal axes of the conventional cell.", "The values leave out spin–orbit coupling.", "The remaining notes are on the crystal's structure and ground state.", "Without spin–orbit coupling, a narrow gap in r²SCAN+rVV10 of a compound of Sb, Te, Hg or Tl can be too wide as well as too narrow."], "caution": "Some of these results are doubtful; see the notes after them.", "structure": {"cell": {"a": 3.354, "c": 26.874}, "sites": [["W", "1a", 0, 0, 0], ["W", "2h", "1/3", "2/3", 0.2429], ["Mo", "1b", 0, 0, 0.5], ["Te", "2h", "1/3", "2/3", 0.4305], ["Se", "2g", 0, 0, 0.1816], ["Se", "2g", 0, 0, 0.3042], ["Se", "2h", "1/3", "2/3", 0.0613]], "relaxed_in": "r²SCAN+rVV10", "starting_structure": "a calculated one from the Alexandria database"}, "values": {"conductivity_W_per_m_K": 15, "conductivity_by_axis_W_per_m_K": {"a": 22, "b": 22, "c": 0.86}, "isotopically_pure_conductivity_W_per_m_K": 15, "conductivity_in_100_nm_grains_W_per_m_K": 8.4, "conductivity_by_axis_within_one_100_nm_grain_W_per_m_K": {"a": 12, "b": 12, "c": 0.4}, "frequency_below_which_heat_is_carried_in_100_nm_grains_cm-1": {"50%": 75, "90%": 115}, "percent_of_heat_by_the_lowest_three_branches_in_100_nm_grains": 24, "lattice_thermal_diffusivity_mm2_per_s": 7.9, "isochoric_heat_capacity_MJ_per_m3_K": 1.86, "heat_carriers": {"median_free_path_nm": 62, "median_speed_km_per_s": 2.5, "median_lifetime_ps": 24, "percent_of_heat_capacity_that_carries_half_the_heat": 3.3}, "heat_carriers_along_the_best_direction": {"median_speed_km_per_s": 2.1, "median_lifetime_ps": 23, "percent_of_heat_capacity_that_carries_half_the_heat": 2.2}, "heat_carriers_along_the_worst_direction": {"median_speed_km_per_s": 1.3, "median_lifetime_ps": 84, "percent_of_heat_capacity_that_carries_half_the_heat": 0.03}, "frequency_below_which_heat_is_carried_cm-1": {"50%": 65, "90%": 104}, "percent_of_heat_by_frequency_cm-1": {"0 to 40": 24, "40 to 60": 20, "60 to 80": 20, "80 to 100": 21, "100 to 120": 10, "over 120": 5}, "percent_of_heat_by_branch": {"1": 7, "2": 7, "3": 8, "4": 6, "5": 7, "6": 7, "7 to 36": 58}, "modes_that_carry_the_most_heat": [{"branch": 9, "at": "q = (1/15, 0, 1/3)", "equivalent_wavevectors": 12, "frequency_cm-1": 36, "speed_km_per_s": 4.2, "lifetime_ps": 66, "percent_of_heat": 4.4}, {"branch": 8, "at": "q = (1/15, 0, 0)", "equivalent_wavevectors": 6, "frequency_cm-1": 35, "speed_km_per_s": 4.3, "lifetime_ps": 75, "percent_of_heat": 3.2}, {"branch": 10, "at": "q = (1/15, 0, 1/3)", "equivalent_wavevectors": 12, "frequency_cm-1": 37, "speed_km_per_s": 3.6, "lifetime_ps": 47, "percent_of_heat": 1.6}, {"branch": 9, "at": "q = (1/15, 1/15, 1/3)", "equivalent_wavevectors": 12, "frequency_cm-1": 58, "speed_km_per_s": 3.8, "lifetime_ps": 36, "percent_of_heat": 1.6}, {"branch": 9, "at": "q = (2/15, 0, 1/3)", "equivalent_wavevectors": 12, "frequency_cm-1": 67, "speed_km_per_s": 3.8, "lifetime_ps": 41, "percent_of_heat": 1.6}, {"branch": 9, "at": "q = (2/15, 1/15, 1/3)", "equivalent_wavevectors": 24, "frequency_cm-1": 83, "speed_km_per_s": 3.0, "lifetime_ps": 28, "percent_of_heat": 1.5}, {"branch": 10, "at": "q = (2/15, 1/15, 1/3)", "equivalent_wavevectors": 24, "frequency_cm-1": 83, "speed_km_per_s": 3.1, "lifetime_ps": 28, "percent_of_heat": 1.4}, {"branch": 11, "at": "q = (2/15, 1/15, 1/3)", "equivalent_wavevectors": 24, "frequency_cm-1": 83, "speed_km_per_s": 3.1, "lifetime_ps": 26, "percent_of_heat": 1.4}], "heat_capacity_weighted_anharmonic_linewidth_percent_of_frequency": 0.62, "cubic_forces_at_classical_thermal_displacements_percent_of_harmonic": 17, "four_phonon_percent_of_heat_carrying_phonons_scattering": 5, "tunnelling_percent_of_conductivity": 0}, "ground_state": {"method": "r²SCAN+rVV10", "program": "dft", "energy_above_hull_meV_per_atom": 26, "magnetic_order": "none"}, "notes_on_the_results": {"notes": ["The conductivity would be 6% higher without four-phonon scattering, and 13% lower in the relaxation-time approximation.", "Our own correction for the longest sound waves, which phono3py's mesh samples poorly, gives 6% of the conductivity.", "By the fitted force constants, the lowest optical mode at Γ is 15 cm⁻¹, moving the atoms mostly perpendicular to c, with 32% of its kinetic energy on Te, 30% on W (30% on W1), 26% on Se (26% on Se3) and 12% on Mo; and the lowest mode of the waves that double the cell, at A, is 8 cm⁻¹, moving the atoms mostly perpendicular to c, with 35% of its kinetic energy on Te, 28% on W (28% on W2), 24% on Se (12% on Se2 and 12% on Se1) and 13% on Mo. Under 40 cm⁻¹ the fit can be off by tens of cm⁻¹, and can hide a weak instability. A mode can be low because its atoms are heavy, so these shares needn't show which atom is held most loosely.", "In its harmonic spectrum, by frozen waves, a mode at Γ or on the zone's boundary is too soft, beside the calculation's noise, to be sure of its frequency or that it's real.", "The remaining notes are on the crystal's structure and ground state.", "Learned potentials relaxed some other structures of this formula and put them higher, and DFT didn't calculate them, so one may still be lower."]}, "run_times": {"this_property": ["Drawing of randomly displaced supercells: 1 s on 4 vCPUs (AMD EPYC).", "r²SCAN+rVV10 single point, 94 runs: from 7 s (36 atoms, 10 k-points) to 36 s (60 atoms, 12 k-points) on 16 vCPUs (AMD EPYC), summing to 32 min.", "r²SCAN DFPT permittivity and Born charges with their ground state (12 atoms, 162 k-points, further k-points of its own for the field's response): 39 s on 16 vCPUs (AMD EPYC).", "phono3py and FourPhonon, phonon Boltzmann transport with three-phonon scattering and randomly sampled four-phonon processes, after a fit of force constants to given forces (12 atoms, 675 three-phonon q-points): 3.4 min on 16 vCPUs (Intel Xeon).", "Together these used 9.5 vCPU-hours."]}}